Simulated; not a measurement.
{"material": "amorphous Si₈₃N₁₇ at 2.444 g/cm³", "family": "covalent amorphous films", "design": {"base": "Si", "second": "N", "second_percent": 17, "third": null, "third_percent": 0, "fourth": null, "fourth_percent": 0, "packing": 99}, "nominal_atomic_percent": {"N": 17.0, "Si": 83.0}, "method": "Learned potentials (NEPs) cooled 6 melts of about 100 atoms (starting temperature 2600 to 3100 K) at 5.1 to 19 K/ps, at the design's density. Of several coolings of each, the amorphous one of lowest energy was annealed by the learned potential PET-MAD. The amorphous ones were 6 from NEP89. r²SCAN+rVV10 then relaxed each glass's atoms at 0 K. Springs hindered gas molecules from forming while it was hot, and where there is Si they also hinder any O from bonding to C or H. The density is an input. So fast a quench leaves far more dangling bonds than a real film has, and the composition may really crystallise or unmix. VASP then calculated the cells in r²SCAN+rVV10 at one k-point, without spin. A cell counts as relaxed if no force is over 0.15 eV/Å. A learned potential proposes how the ions follow a strain or a field, and directions in which it slides are pinned. That can leave one cell's modulus a fifth too high. The moduli are Voigt's averages, an upper bound. Neighbours are counted within 0.4 Å of the sum of their covalent radii but not across four-membered rings, and their means are over the atoms other than hydrogen. The mean bond length averages each kind of bond's median, and leaves out bonds to hydrogen. The formation energy is from the elements' crystals and molecules, whose runs had their own cutoff and k-meshes, with no correction. The electrons' responses are plain r²SCAN's. The spectrum is of independent electrons on a finer mesh, with the empty bands raised by HSE06's shift. The index is at 633 nm, from ε∞ in a finite field, with that spectrum's dispersion. A defect's absorption can pull a cell's index below √ε∞.", "check_against_measurements": {"summary": "Against measurements on deposited films, at their measured densities, this method's mean error, and its root-mean-square error in a change, were: Young's modulus 15% high and 31% (9 cases, and 4 with no value); index 31% high and 76% (10 cases, and 7 with no value); dielectric constant κ 4% low and 23% (13 cases, and 1 with no value). Over amorphous materials of all sorts, they were 1% high and 2% for 50 bond lengths, and 1% high and 13% for 53 coordination numbers. The index did no better than predicting no change. No formation energy or thermal conductivity was compared.", "properties": {"Young's modulus": {"bar": "missed, with an error in a change of 31%, against a bar of 22% and 143% for predicting no change", "least_change_taken_as_resolved": "37%"}, "dielectric constant κ": {"bar": "missed, with an error in a change of 23%, against a bar of 15% and 40% for predicting no change", "least_change_taken_as_resolved": "27%"}, "mean bond length": {"bar": "missed, with an error in a change of 2.7% among films, against a bar of 2% and 22% for predicting no change", "least_change_taken_as_resolved": "4%"}, "mean coordination number": {"bar": "missed, with an error in a change of 13% (15% among films), against a bar of 10% and 69% for predicting no change", "least_change_taken_as_resolved": "17%"}}, "failed": {"refractive index": "an error in a change of 76%, against a bar of 3.5% and 18% for predicting no change"}}, "density_g_per_cm3": {"mean": 2.444, "standard_error": 0.0, "cells": 6}, "youngs_modulus_gpa": {"mean": 129.432, "standard_error": 2.944, "cells": 6}, "mean_coordination": {"mean": 3.814, "standard_error": 0.02, "cells": 6}, "mean_bond_length_angstrom": {"mean": 2.203, "standard_error": 0.004, "cells": 6}, "formation_energy_ev_per_atom": {"mean": -0.051, "standard_error": 0.01, "cells": 6}, "pressure_gpa": {"mean": -0.647, "standard_error": 0.349, "cells": 6}, "reuss_lower_bound_on_youngs_modulus_gpa": 127.304, "neighbours": {"N": {"Si": {"number": 3.01, "median_distance_angstrom": 1.758}}, "Si": {"N": {"number": 0.615, "median_distance_angstrom": 1.758}, "Si": {"number": 3.363, "median_distance_angstrom": 2.365}}}, "notes_on_the_results": {"remarks": ["Cell 1 gave no response to a field. Its ε∞ was very uneven or far too large, as a level in the gap can make it, and is left out.", "Cell 2 gave no response to a field. Its ε∞ was very uneven or far too large, as a level in the gap can make it, and is left out.", "Cell 3 gave no response to a field. Its gap in r²SCAN is under 0.25 eV, which is too narrow for a finite field.", "Cell 4 gave no response to a field. Its ε∞ was very uneven or far too large, as a level in the gap can make it, and is left out.", "HSE06's highest filled and lowest empty levels at Γ, which may be a defect's, lie 0.29, 0.65, 0.37, 0.36 eV apart in the cells. It puts the six levels on each side of the gap 0.34 eV further apart, on average, than r²SCAN does."]}, "run_times": ["melt and quenches on learned NEPs in LAMMPS, and an anneal on PET-MAD-S 1.6, 6 runs (97 to 104 atoms): 4,519 to 6,346 s each on 4 vCPUs (AMD EPYC, Intel Xeon).", "r²SCAN+rVV10 relaxation in VASP, 6 runs (97 to 104 atoms): 559 to 1,216 s each on 16 vCPUs (AMD EPYC).", "r²SCAN response to a field in VASP, 3 runs (97 to 104 atoms): 2,479 to 4,710 s each on 16 vCPUs (AMD EPYC).", "r²SCAN+rVV10 force constants in VASP, 3 runs (97 to 104 atoms): 716 to 1,549 s each on 16 vCPUs (AMD EPYC).", "r²SCAN+rVV10 elastic constants in VASP, 6 runs (97 to 104 atoms): 712 to 1,656 s each on 16 vCPUs (AMD EPYC, Intel Xeon).", "HSE06 levels in VASP, 4 runs (97 to 104 atoms): 109 to 160 s each on 16 vCPUs (AMD EPYC).", "r²SCAN optical spectrum in VASP, 4 runs (97 to 104 atoms): 328 to 920 s each on 16 vCPUs (AMD EPYC, Intel Xeon).", "r²SCAN response to a field in VASP, with no result: 44 s on 16 vCPUs (Intel Xeon)."]}